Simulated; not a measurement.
{"formula": "Na2BaCoV2O8", "space_group": "P-3", "property": "electronic permittivity and Born charges", "method": {"name": "HSE06 perturbation theory, with the ions held, on the structure from r²SCAN+U (U = 2.3 eV on Co and 1 eV on V), in its magnetic order and averaged over that order's domains", "program": "dft", "known_error": "In our tests of HSE06 on 15 magnetic insulators, beside four in which it gave no value or didn't finish, the electronic permittivity was typically 6% from the measured one, and no crystal's mean error was much over 10%, except in two compounds of Eu, whose values were 20 and 51% too high."}, "notes": ["The indices and the reflectance, at normal incidence, hold well below the gap and above the vibrations, and the polarisability is by Clausius and Mossotti's relation. A single permittivity is a mean over directions, and the single index and the reflectance follow from the mean electronic permittivity. The principal indices are listed lowest first, and the birefringence is their spread.", "Tensors have x along a and y in the plane of a and b, and a Born tensor is that of the atom at its site's listed position, with a row for each direction of the field. An element's sites are numbered in the structure's order.", "The structure's stability wasn't tested in HSE06.", "The remaining notes are on the crystal's structure and ground state.", "In our tests on oxides, the gap in r²SCAN with a U missed measured ones by 0.5 eV on average, and was about as often too wide as too narrow.", "r²SCAN+U can choose the wrong magnetic order, or give one to a crystal that really has none.", "With a U, an order of the d orbitals can distort a crystal far more than it really does."], "caution": "The crystal's structure or ground state is in some doubt; see the notes after the results.", "structure": {"cell": {"a": 5.519, "c": 7.058}, "sites": [["Na", "2d", "1/3", "2/3", 0.3329], ["Ba", "1a", 0, 0, 0], ["Co", "1b", 0, 0, 0.5], ["V", "2d", "1/3", "2/3", 0.7634], ["O", "2d", "1/3", "2/3", 0.002], ["O", "6g", 0.1017, 0.3381, 0.6792]], "relaxed_in": "r²SCAN+U (U = 2.3 eV on Co and 1 eV on V)", "starting_structure": "a measured one from the Crystallography Open Database"}, "values": {"electronic_permittivity": 3.52, "refractive_index": 1.88, "principal_refractive_indices": [1.854, 1.889, 1.889], "birefringence": 0.035, "reflectance_below_the_gap": 0.093, "electronic_polarisability_Å3_per_formula_unit": 20.3, "electronic_permittivity_tensor": [[3.57, 0, 0], [0, 3.57, 0], [0, 0, 3.44]], "born_charges_e": [{"site": "Na", "mean": 1.17, "tensor": [[1.09, -0.09, 0], [0.09, 1.09, 0], [0, 0, 1.33]]}, {"site": "Ba", "mean": 2.73, "tensor": [[2.8, 0.13, 0], [-0.13, 2.8, 0], [0, 0, 2.58]]}, {"site": "Co", "mean": 2.77, "tensor": [[2.8, 0.4, 0], [-0.4, 2.8, 0], [0, 0, 2.7]]}, {"site": "V", "mean": 3.59, "tensor": [[3.71, -0.29, 0], [0.29, 3.71, 0], [0, 0, 3.35]]}, {"site": "O1", "mean": -1.67, "tensor": [[-1.05, 0.01, 0], [-0.01, -1.05, 0], [0, 0, -2.91]]}, {"site": "O2", "mean": -1.95, "tensor": [[-1.05, -0.3, -0.1], [-0.37, -3.32, -0.78], [-0.11, -0.68, -1.47]]}]}, "ground_state": {"method": "r²SCAN+U", "program": "dft", "energy_above_hull_meV_per_atom": 0, "magnetic_order": "ferromagnetic", "kind_of_order_is_decided_in_this_method": false}, "notes_on_the_results": {"notes": ["The remaining notes are on the crystal's structure and ground state.", "The crystal's relaxation began in space group P-3m1 with 14 atoms in the primitive cell, and didn't keep that symmetry.", "The magnetic order is undecided, since the lowest states are too close to rank with confidence.", "The gap depends on the order: in r²SCAN+U and on the same k-points, another state, with opposed spins and no net moment, has a gap that is 0.06 eV wider."]}, "run_times": {"this_property": ["HSE06 single point (14 atoms, 18 k-points, spin-polarised): 3.8 min on 16 vCPUs (Intel Xeon).", "HSE06 DFPT permittivity and Born charges with their ground state (14 atoms, 18 k-points, further k-points of its own for the field's response, spin-polarised): 4.1 min on 16 vCPUs (Intel Xeon).", "Together these used 2.1 vCPU-hours."]}}